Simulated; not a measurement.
{"formula": "TlAc(SeO4)2", "space_group": "C2/m", "property": "point defect", "of": {"defect": "O vacancy", "site_is_one_of": [["O", "4i", 0.296, 0, 0.5748], ["O", "4i", 0.314, 0, 0.8837], ["O", "8j", -0.0206, 0.2664, 0.2775]]}, "method": {"name": "r²SCAN supercell at one k-point, searched from several starting structures in PBEsol, corrected for its size, and set against HSE06's band edges", "program": "VASP 6.6.1, with our DFT code for the band edges and the permittivity, and pydefect 0.10.1 for the correction", "known_error": "Seven anion vacancies' levels were 0.6 eV from measured ones on average; formation energies were 0.5 eV off for Schottky and Frenkel pairs, nearly all in halides, and a like calculation of neutral oxygen vacancies was 0.8 eV off."}, "notes": ["The band edges are HSE06's, by our DFT code, 5.3 eV apart. Aligned by the mean electrostatic potential, HSE06's valence-band top lies 0.44 eV below r²SCAN's, and its conduction-band bottom 0.42 eV above r²SCAN's, whose gap is 4.46 eV with the supercell's settings. These values leave out spin–orbit coupling, which narrows the ground state's gap by 0.05 eV. Unless it is said below, a deep level stays put while those edges move, so its depth changes by that edge's shift.", "The remaining notes are on the crystal's structure and ground state.", "The gap in r²SCAN is typically 20 to 30% too narrow, by our tests."], "caution": "Some of these results are doubtful; see the notes after them.", "values": {"stable_charges": null, "transition_levels": null, "formation_energy_with_fermi_level_at_valence_band_top_eV": null, "formation_energy_with_fermi_level_in_mid_gap_eV": null}, "structure": {"cell": {"a": 8.369, "b": 5.805, "c": 9.059, "beta": 93.14}, "sites": [["Tl", "2a", 0, 0, 0], ["Ac", "2c", 0, 0, 0.5], ["Se", "4i", 0.4088, 0, 0.7333], ["O", "4i", 0.296, 0, 0.5748], ["O", "4i", 0.314, 0, 0.8837], ["O", "8j", -0.0206, 0.2664, 0.2775]], "relaxed_in": "r²SCAN", "starting_structure": "a calculated one from the Alexandria database"}, "ground_state": {"method": "r²SCAN", "program": "our DFT code", "energy_above_hull_meV_per_atom": 35, "magnetic_order": "none"}, "notes_on_the_results": {"notes": ["The perfect crystal gains by a distortion that a defect or a carrier set off in another calculation, so it is probably unstable at 0 K, and these numbers are for the undistorted form.", "Charges from +2 to 0 were calculated, in a supercell of 48 atoms whose images lie 10.2 Å apart. There, at one mean-value k-point, away from Γ, VASP relaxed four defect structures with PBEsol, and then, with r²SCAN, the best at each charge that the defect held. A relaxation stops, often at its first step in the second functional, once it is predicted to gain under 4 meV more in the first or 8 meV in the second, and that gain is counted. One that runs out of steps may have up to 50 meV left. The size correction (after Kumagai and Oba) uses a static permittivity taken as 8 to 44 by axis. In our DFT code's perturbation theory with r²SCAN a polar vibration is imaginary, at 89i cm⁻¹, so the crystal has no static permittivity of its own, and that vibration is taken as real and very soft.", "The defect's levels aren't settled, since at a charge of +2 and 0 the whole cell rearranged. Started from the same rearrangement, the perfect supercell gains nothing that matters in PBEsol, so the rearrangement is the defect's own, and reaches too far for this cell.", "These further numbers aren't settled. States at a charge of +2 and 0 aren't counted, since the whole cell rearranged. If they are counted, then by r²SCAN's own states, at +2 and 0, (+2/0) lies 1.71 eV above the valence-band top. The formation energy in mid-gap is then 0.26 eV, under the conditions of growth that favour the defect most.", "The remaining notes are on the crystal's structure and ground state.", "The crystal's relaxation moved far from the starting structure."]}, "run_times": {"this_property": ["Our DFT code, r²SCAN single point, 2 runs (12 atoms): 14 s (48 k-points) and 30 s (192 k-points) on 4 vCPUs (Intel Xeon).", "Our DFT code, HSE06 single point with band energies, 2 runs (12 atoms, 30 k-points): 70 s (bands at 3 k-points) and 2.2 min (bands at 1 k-point) on 16 vCPUs.", "Our DFT code, r²SCAN single point with band energies (12 atoms, 108 k-points, bands at 4 k-points): 61 s on 4 vCPUs (Intel Xeon).", "Our DFT code, r²SCAN DFPT Γ-point phonons, permittivity and Born charges with their ground state (12 atoms, 48 k-points, 4×4×4 k-mesh for the field's response in a reduced basis, 640-point k-mesh for the sum of the electric susceptibility): 4.6 min on 16 vCPUs (Intel Xeon).", "pydefect, finite-size charge corrections, 4 runs: 1 to 2 s each on 4 vCPUs (AMD EPYC), summing to 5 s.", "Its runs, timed or not, include those on the perfect crystal, and any on an element, but not those behind its hull of competing phases."]}}